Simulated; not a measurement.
{"molecule": "HfEtCl3", "what": "How trichloro(ethyl)hafnium ionises, takes up an electron and breaks into ions, in the gas", "formula": "C2H5Cl3Hf", "ligands": {"Et": "ethyl"}, "about": "Each species is calculated as one molecule in vacuum, in its lowest form found. Molecules are chosen to fill series, and some have never been made.", "series": ["The ions of MEtCl3, in the gas", "The ions of HfCl3X, in the gas", "The ions of HfEtClₙ, in the gas", "Ions by the loss of Et from MEtCl3, in the gas", "Ions by the loss of X from HfCl3X, in the gas", "Ions by the loss of Et from HfEtClₙ, in the gas", "Ions by the loss of Cl from MEtCl3, in the gas", "Ions by the loss of Cl from HfCl3X, in the gas", "Ions by the loss of Cl from HfEtClₙ, in the gas"], "method": {"program": "PySCF 2.15.1, with density fitting. Our own code converges most of its orbitals, by direct minimisation, moves the atoms, and does some of its sums in a faster order.", "structures": "Relaxed in ωB97X-D3(BJ) and def2-TZVP (def2-SVP on C and H past 12 atoms), with core potentials beyond Kr, and with diffuse s and p functions for an anion. Differences of its forces gave the harmonic vibrations. Hirshfeld's charges and spins rest on spherical, spin-restricted Hartree–Fock atoms in their ground configurations, with fractional fillings.", "search": "A neutral's shapes, conformers and spins were searched with the learned potential OrbMol-v2, and then with DFT. Each ion was relaxed in its likely spins, first in def2-SVP, from the neutral's structure, from forms that the potential proposed and, with up to 8 atoms, from stretched and bent ones. It's the lowest form that any start reached, even if its bonds changed. Other isomers weren't searched for, and may lie lower.", "energies": "Differences of single points on those structures, with all electrons and scalar relativity (X2C), in x2c-TZVPPall with diffuse s, p and d functions (on H, x2c-TZVPall with a diffuse s). Each electronic state is the lowest found in ωB97X-D3(BJ), and the other methods start from it. Open shells are unrestricted, and so is a singlet where that was found to lower it. The main method is ωB97M-V, whose VV10 term is added after convergence, and B2GP-PLYP is a double hybrid. Each species has the spin that is lowest in ωB97M-V, unless all three other functionals put another lower. PBE0, and r²SCAN more so, tend to spread a hole or an extra electron too widely, which makes such ions too stable. An anion counts only if it holds its electron, in ωB97M-V and at its own structure, since the energy of one that doesn't depends on the basis.", "CCSD(T)": "On BHandHLYP's determinant of the same state, in x2c-QZVPPall with diffuse s to f functions (on H, x2c-TZVPPall with diffuse s and p). The empty orbitals are cut to the natural ones with fillings over about 10⁻⁴, and MP2 adds the rest. The valence is correlated, with the outer core of groups 1 to 12 and the filled d shell of groups 13 and 14. It isn't extrapolated to a complete basis.", "shared_terms": "Every method's value includes the same spin–orbit shift, from two-component X2C with Boettger's screening, in a split-valence basis, with 30% exact and 70% non-collinear Slater exchange, whose spin part is scaled where a transition metal's spin would otherwise change. In tests that scaling itself lowered a state by up to 0.14 eV (2% of an ionisation energy), and which states had it isn't recorded. The shift can also miss much of a degenerate level's lowering, which matters most in small radicals of heavy metals. Adiabatic values and thresholds are for 0 K, with the same unscaled zero-point energies. Vertical ones have none. An affinity is positive where the anion lies below the neutral.", "neutrals_whose_search_was_refined_in_PBE0-D3(BJ)_in_dft": ["HfEtCl3", "HfCl3", "C2H5", "HfEtCl2"]}, "checks_against_measurements": ["On 24 measured vertical ionisation energies of transition metals' compounds (d⁰ and d¹⁰ halides and oxides, metallocenes and two carbonyls), ωB97M-V is off by a mean of 0.22 eV (2.3%), which passes the limit of 5% that was set beforehand, as do its trends. It had no case like this one, so this counts as unchecked.", "On 23 measured adiabatic ionisation energies of transition metals' compounds (small oxides, carbonyls, Cp compounds and three monofluorides), ωB97M-V is off by a mean of 0.22 eV (2.9%), which passes the limit of 5% that was set beforehand, as do its trends. It had no case like this one, so this counts as unchecked.", "On 36 measured adiabatic electron affinities of transition metals' compounds (mostly oxides and carbonyls, with only two halides), ωB97M-V is off by a mean of 0.20 eV (9.8%), which passes the limit of 12% that was set beforehand, as do its trends. It had no case like this one, so this counts as unchecked.", "On 14 measured vertical detachment energies (two thirds of them of metal halides' closed-shell anions), ωB97M-V is off by a mean of 0.13 eV (2.7%), but that is too few to judge. It gave no value for 1 more. Its mean signed error is -2.0%, and its largest is 0.22 eV. Its differences between related molecules are 17% off, and 5 of the 5 that are clearly not zero have the right sign. The other methods' mean errors are PBE0-D3(BJ) 11.1% on 14, r²SCAN-D4 15.0% on 14, B2GP-PLYP-D3(BJ) 5.4% on 14, CCSD(T) 1.2% on 14.", "On 16 measured thresholds of dissociative ionisation (of halomethanes, three hydrides and three carbonyls), ωB97M-V is off by a mean of 0.25 eV (2.1%), which passes the limit of 3% that was set beforehand, as do its trends. It had no case like this one, so this counts as unchecked.", "Vertical affinities and the other thresholds have no check of their own."], "check_of_the_search": "120 of these molecules, of up to 25 atoms, were drawn at random and calculated again from other starts, with twice the search. Of 63 main-group ones, 59 kept their ionisation energies and adiabatic affinity within 0.05 eV (about 0.5% of an ionisation energy), and in 1 a value changed by over 0.2 eV or only one search found the ion. Of 57 with a transition metal, 54 kept their ionisation energies and adiabatic affinity within 0.05 eV (about 0.5% of an ionisation energy), and in none a value changed by over 0.2 eV or only one search found the ion.", "check_in_a_second_code": "Psi4 1.11 repeated ωB97M-V's single points for 56 small molecules drawn at random, from its own first guess and with no search for the electronic state. Of 99 adiabatic ionisation energies and affinities, 88 agree within 0.02 eV (about 0.2% of an ionisation energy, or 1% of an affinity), and 9 differ by over 0.1 eV. In 8 of those Psi4's total energies are the higher, as they would be if it stopped in a higher state. The median difference is 0.3 meV. ", "ionisation": {"vertical_ionisation_energy": {"eV": {"ωB97M-V": 9.96, "PBE0-D3(BJ)": 9.79, "r²SCAN-D4": 9.64, "B2GP-PLYP-D3(BJ)": 9.89, "CCSD(T)": 9.96}, "agreement": "They agree on its sign, and span 0.32 eV (3% of ωB97M-V's).", "of_which_eV": {"spin–orbit": 0.0}}, "adiabatic_ionisation_energy": {"eV": {"ωB97M-V": 9.09, "PBE0-D3(BJ)": 8.95, "r²SCAN-D4": 8.83, "B2GP-PLYP-D3(BJ)": 9.04, "CCSD(T)": 9.12}, "agreement": "They agree on its sign, and span 0.29 eV (3% of ωB97M-V's).", "of_which_eV": {"zero-point": -0.05, "spin–orbit": 0.01}}, "the_ion's_relaxation_from_the_neutral's_structure_in_ωB97M-V_eV": -0.83, "the_orbital_that_is_emptied_in_ωB97M-V": {"percent_on": {"C 2p": 62, "Hf 5d": 14, "H 1s": 12}, "rms_radius_Å": 1.6, "without_that_electron_it_is_a": "doublet"}}, "attachment": {"vertical_electron_affinity": {"eV": {"ωB97M-V": 0.2, "PBE0-D3(BJ)": 0.25, "r²SCAN-D4": 0.27, "B2GP-PLYP-D3(BJ)": 0.04, "CCSD(T)": 0.07}, "agreement": "They leave its sign open, as one is within 0.05 eV of zero, and span 0.23 eV (115% of ωB97M-V's).", "of_which_eV": {"spin–orbit": 0.05}}, "adiabatic_electron_affinity": {"eV": {"ωB97M-V": 0.77, "PBE0-D3(BJ)": 0.73, "r²SCAN-D4": 0.74, "B2GP-PLYP-D3(BJ)": 0.68, "CCSD(T)": 0.76}, "agreement": "They agree on its sign, and span 0.09 eV (12% of ωB97M-V's).", "of_which_eV": {"zero-point": 0.03, "spin–orbit": -0.02}}, "anion's_vertical_detachment_energy": {"eV": {"ωB97M-V": 1.82, "PBE0-D3(BJ)": 1.8, "r²SCAN-D4": 1.83, "B2GP-PLYP-D3(BJ)": 1.73, "CCSD(T)": 1.76}, "agreement": "They agree on its sign, and span 0.10 eV (5% of ωB97M-V's).", "of_which_eV": {"spin–orbit": 0.01}}, "the_ion's_relaxation_from_the_neutral's_structure_in_ωB97M-V_eV": -0.61, "the_extra_electron's_orbital_in_the_relaxed_anion_in_ωB97M-V": {"percent_on": {"Hf 5d": 66, "Hf 6s": 18, "Cl 3p": 7, "beyond the free atoms' filled and partly filled shells": 8}, "rms_radius_Å": 1.8, "without_that_electron_it_is_a": "singlet"}}, "breaking": {"a_threshold_is": "The least energy that an electron has to bring, for two parts at rest in their lowest forms. An ion can appear later than that, since no barrier or rate of breaking is calculated, and attachment happens only at the molecule's resonances, which aren't calculated either. A negative threshold means that the step gives out energy. To break a bond into neutrals or an ion pair, an electron usually has to excite the molecule first, which can take several eV more than the energy given. Only the breaks that are listed were calculated, and another, such as one within a ligand or the loss of H2 or HX, may need less.", "breaks": [{"parts": [{"species": "HfCl3", "name": "hafnium trichloride", "spins": {"HfCl3": "doublet", "HfCl3⁺": "singlet", "HfCl3⁻": "singlet"}, "in_ωB97M-V_eV": {"adiabatic ionisation energy": 7.78, "adiabatic electron affinity": 1.34}}, {"species": "C2H5", "name": "ethyl radical", "spins": {"C2H5": "doublet", "C2H5⁺": "singlet", "C2H5⁻": "singlet"}, "in_ωB97M-V_eV": {"adiabatic ionisation energy": 7.99, "adiabatic electron affinity": -0.24}}], "thresholds": [{"bond dissociation energy at 0 K": "HfEtCl3 → HfCl3 + C2H5", "eV": {"ωB97M-V": 3.2, "PBE0-D3(BJ)": 3.09, "r²SCAN-D4": 2.97, "B2GP-PLYP-D3(BJ)": 3.19, "CCSD(T)": 3.16}, "agreement": "They agree on its sign, and span 0.23 eV (7% of ωB97M-V's).", "of_which_eV": {"zero-point": -0.13, "spin–orbit": 0.04}}, {"dissociative ionisation": "e⁻ + HfEtCl3 → HfCl3⁺ + C2H5 + 2 e⁻", "eV": {"ωB97M-V": 10.97, "PBE0-D3(BJ)": 10.84, "r²SCAN-D4": 10.75, "B2GP-PLYP-D3(BJ)": 10.95, "CCSD(T)": 10.96}, "agreement": "They agree on its sign, and span 0.22 eV (2% of ωB97M-V's).", "of_which_eV": {"zero-point": -0.11, "spin–orbit": 0.03}, "dissociation_energy_of_HfEtCl3⁺_into_these_in_ωB97M-V_eV": 1.88}, {"dissociative ionisation": "e⁻ + HfEtCl3 → HfCl3 + C2H5⁺ + 2 e⁻", "eV": {"ωB97M-V": 11.19, "PBE0-D3(BJ)": 11.26, "r²SCAN-D4": 11.26, "B2GP-PLYP-D3(BJ)": 11.28, "CCSD(T)": 11.25}, "agreement": "They agree on its sign, and span 0.09 eV (1% of ωB97M-V's).", "of_which_eV": {"zero-point": -0.09, "spin–orbit": 0.04}, "dissociation_energy_of_HfEtCl3⁺_into_these_in_ωB97M-V_eV": 2.1}, {"dissociative attachment": "e⁻ + HfEtCl3 → HfCl3⁻ + C2H5", "eV": {"ωB97M-V": 1.86, "PBE0-D3(BJ)": 1.9, "r²SCAN-D4": 1.87, "B2GP-PLYP-D3(BJ)": 1.86, "CCSD(T)": 1.72}, "agreement": "They agree on its sign, and span 0.18 eV (10% of ωB97M-V's).", "of_which_eV": {"zero-point": -0.14, "spin–orbit": 0.03}, "dissociation_energy_of_HfEtCl3⁻_into_these_in_ωB97M-V_eV": 2.63}, {"dissociative attachment": "e⁻ + HfEtCl3 → HfCl3 + C2H5⁻", "eV": {"ωB97M-V": 3.44, "PBE0-D3(BJ)": 3.48, "r²SCAN-D4": 3.41, "B2GP-PLYP-D3(BJ)": 3.53, "CCSD(T)": 3.39}, "agreement": "They agree on its sign, and span 0.14 eV (4% of ωB97M-V's).", "of_which_eV": {"zero-point": -0.17, "spin–orbit": 0.04}, "dissociation_energy_of_HfEtCl3⁻_into_these_in_ωB97M-V_eV": 4.21}, {"ion pair": "e⁻ + HfEtCl3 → HfCl3⁻ + C2H5⁺ + e⁻", "eV": {"ωB97M-V": 9.85, "PBE0-D3(BJ)": 10.06, "r²SCAN-D4": 10.16, "B2GP-PLYP-D3(BJ)": 9.95, "CCSD(T)": 9.8}, "agreement": "They agree on its sign, and span 0.36 eV (4% of ωB97M-V's).", "of_which_eV": {"zero-point": -0.11, "spin–orbit": 0.03}}]}, {"parts": [{"species": "HfEtCl2", "name": "dichloro(ethyl)hafnium", "spins": {"HfEtCl2": "doublet", "HfEtCl2⁺": "singlet", "HfEtCl2⁻": "singlet"}, "in_ωB97M-V_eV": {"adiabatic ionisation energy, to HfEtCl2⁺ (rearranged)": 6.7, "adiabatic electron affinity": 1.05}, "notes": ["HfEtCl2⁺ has 1 new Hf–C contact at a bonding distance (2.52 Å) and 1 new Hf–H contact at a bonding distance (2.15 Å)."]}, {"species": "Cl", "name": "chlorine atom", "spins": {"Cl": "doublet", "Cl⁺": "triplet", "Cl⁻": "singlet"}, "in_ωB97M-V_eV": {"adiabatic ionisation energy": 12.99, "adiabatic electron affinity": 3.59}}], "thresholds": [{"bond dissociation energy at 0 K": "HfEtCl3 → HfEtCl2 + Cl", "eV": {"ωB97M-V": 5.46, "PBE0-D3(BJ)": 5.39, "r²SCAN-D4": 5.45, "B2GP-PLYP-D3(BJ)": 5.49, "CCSD(T)": 5.43}, "agreement": "They agree on its sign, and span 0.10 eV (2% of ωB97M-V's).", "of_which_eV": {"zero-point": -0.06, "spin–orbit": -0.02}}, {"dissociative ionisation": "e⁻ + HfEtCl3 → HfEtCl2⁺ (rearranged) + Cl + 2 e⁻", "eV": {"ωB97M-V": 12.16, "PBE0-D3(BJ)": 12.08, "r²SCAN-D4": 12.16, "B2GP-PLYP-D3(BJ)": 12.17, "CCSD(T)": 12.17}, "agreement": "They agree on its sign, and span 0.09 eV (1% of ωB97M-V's).", "of_which_eV": {"zero-point": -0.04, "spin–orbit": -0.04}, "dissociation_energy_of_HfEtCl3⁺_into_these_in_ωB97M-V_eV": 3.07}, {"dissociative ionisation": "e⁻ + HfEtCl3 → HfEtCl2 + Cl⁺ + 2 e⁻", "eV": {"ωB97M-V": 18.44, "PBE0-D3(BJ)": 18.37, "r²SCAN-D4": 18.48, "B2GP-PLYP-D3(BJ)": 18.38, "CCSD(T)": 18.33}, "agreement": "They agree on its sign, and span 0.15 eV (1% of ωB97M-V's).", "of_which_eV": {"zero-point": -0.06, "spin–orbit": 0.0}, "dissociation_energy_of_HfEtCl3⁺_into_these_in_ωB97M-V_eV": 9.35}, {"dissociative attachment": "e⁻ + HfEtCl3 → HfEtCl2⁻ + Cl", "eV": {"ωB97M-V": 4.41, "PBE0-D3(BJ)": 4.47, "r²SCAN-D4": 4.6, "B2GP-PLYP-D3(BJ)": 4.42, "CCSD(T)": 4.23}, "agreement": "They agree on its sign, and span 0.37 eV (8% of ωB97M-V's).", "of_which_eV": {"zero-point": -0.09, "spin–orbit": -0.03}, "dissociation_energy_of_HfEtCl3⁻_into_these_in_ωB97M-V_eV": 5.18}, {"dissociative attachment": "e⁻ + HfEtCl3 → HfEtCl2 + Cl⁻", "eV": {"ωB97M-V": 1.87, "PBE0-D3(BJ)": 1.87, "r²SCAN-D4": 1.88, "B2GP-PLYP-D3(BJ)": 1.98, "CCSD(T)": 1.91}, "agreement": "They agree on its sign, and span 0.11 eV (6% of ωB97M-V's).", "of_which_eV": {"zero-point": -0.06, "spin–orbit": 0.02}, "dissociation_energy_of_HfEtCl3⁻_into_these_in_ωB97M-V_eV": 2.64}, {"ion pair": "e⁻ + HfEtCl3 → HfEtCl2⁺ (rearranged) + Cl⁻ + e⁻", "eV": {"ωB97M-V": 8.57, "PBE0-D3(BJ)": 8.56, "r²SCAN-D4": 8.59, "B2GP-PLYP-D3(BJ)": 8.67, "CCSD(T)": 8.65}, "agreement": "They agree on its sign, and span 0.11 eV (1% of ωB97M-V's).", "of_which_eV": {"zero-point": -0.04, "spin–orbit": 0.0}}]}], "notes": ["In ωB97M-V the lowest dissociative ionisation here is e⁻ + HfEtCl3 → HfCl3⁺ + C2H5 + 2 e⁻, at 10.97 eV. It's the lowest in the other methods too.", "In ωB97M-V the lowest dissociative attachment here is e⁻ + HfEtCl3 → HfCl3⁻ + C2H5, at 1.86 eV. Another is lower in PBE0-D3(BJ)."]}, "structures": [{"species": "HfEtCl3", "spin": "singlet", "in_ωB97X-D3(BJ)": {"parts": [{"part": "Hf", "count": 1, "Hirshfeld_charge_e": 0.68}, {"part": "Et", "count": 1, "distances_Å": {"Hf–C": 2.172}, "Hirshfeld_charge_e": -0.14}, {"part": "Cl", "count": 3, "distances_Å": {"Hf–Cl": 2.328}, "Hirshfeld_charge_e": -0.18}], "angles_degrees": {"C–Hf–Cl": [105, 106], "Cl–Hf–Cl": [113, 114]}, "zero_point_energy_eV": 1.838, "atoms_Å": "Hf 0.000 0.000 0.000; C -1.799 -1.406 2.053; C -0.889 -1.780 0.871; H -2.258 -2.289 2.506; H -1.241 -0.891 2.841; H -2.612 -0.744 1.740; H -1.454 -2.313 0.094; H -0.089 -2.460 1.191; Cl 1.315 -0.748 -1.769; Cl -1.812 1.291 -0.695; Cl 1.238 0.964 1.725"}}, {"species": "HfEtCl3⁺", "spin": "doublet", "⟨S²⟩_in_ωB97M-V": 0.75, "starts_relaxed": {"by the learned potential": 20, "by DFT": 3}, "in_ωB97X-D3(BJ)": {"parts": [{"part": "Hf", "count": 1, "Hirshfeld_charge_e": 0.77, "Hirshfeld_spin": 0.18}, {"part": "Et", "count": 1, "distances_Å": {"Hf–C": 2.434}, "Hirshfeld_charge_e": 0.45, "Hirshfeld_spin": 0.79}, {"part": "Cl", "count": 3, "distances_Å": {"Hf–Cl": 2.275}, "Hirshfeld_charge_e": -0.07, "Hirshfeld_spin": 0.01}], "angles_degrees": {"C–Hf–Cl": [99, 107, 112], "Cl–Hf–Cl": [112, 114]}, "zero_point_energy_eV": 1.788, "atoms_Å": "Hf 0.000 0.000 0.000; C -1.464 -1.395 1.890; C -0.827 -2.154 0.776; H -2.309 -2.017 2.241; H -0.804 -1.217 2.738; H -1.980 -0.464 1.594; H -1.395 -2.355 -0.137; H 0.014 -2.815 0.973; Cl 1.436 -0.711 -1.614; Cl -1.772 1.132 -0.885; Cl 1.081 1.129 1.660"}}, {"species": "HfEtCl3⁻", "spin": "doublet", "⟨S²⟩_in_ωB97M-V": 0.75, "starts_relaxed": {"by the learned potential": 20, "by DFT": 3}, "in_ωB97X-D3(BJ)": {"parts": [{"part": "Hf", "count": 1, "Hirshfeld_charge_e": 0.37, "Hirshfeld_spin": 0.84}, {"part": "Et", "count": 1, "distances_Å": {"Hf–C": 2.254}, "Hirshfeld_charge_e": -0.35, "Hirshfeld_spin": 0.05}, {"part": "Cl", "count": 2, "distances_Å": {"Hf–Cl": 2.432}, "Hirshfeld_charge_e": -0.33, "Hirshfeld_spin": 0.04}, {"part": "Cl", "count": 1, "distances_Å": {"Hf–Cl": 2.435}, "Hirshfeld_charge_e": -0.35, "Hirshfeld_spin": 0.04}], "angles_degrees": {"C–Hf–Cl": [93, 134], "Cl–Hf–Cl": [100, 147]}, "zero_point_energy_eV": 1.807, "atoms_Å": "Hf 0.000 0.000 0.000; C -1.319 2.807 -0.341; C 0.084 2.195 -0.504; H -1.357 3.879 -0.578; H -2.045 2.310 -0.994; H -1.681 2.694 0.687; H 0.435 2.337 -1.534; H 0.796 2.715 0.149; Cl -1.155 -0.549 -2.069; Cl 1.659 -1.783 0.040; Cl -0.201 0.430 2.386"}}], "run_times": ["ωB97X-D3(BJ) relaxations of a neutral species, with its vibrations, and its single points in four functionals and with spin–orbit coupling, and its ions at that structure, its Hartree–Fock orbitals and its dipole in small fields, in PySCF, 2 runs (10 to 11 atoms): 812 to 930 s each on 8 vCPUs (AMD EPYC).", "CCSD(T) in a quadruple-zeta basis, in PySCF, 18 runs (4 to 11 atoms): 78 to 8,435 s each on 16 vCPUs (AMD EPYC, Intel Xeon).", "search over the ions' shapes, conformers and spins, with the learned potential OrbMol-v2, 4 runs (4 to 11 atoms): 16 to 63 s each on 4 vCPUs (AMD EPYC).", "ωB97X-D3(BJ) relaxations of a cation, with its vibrations, and its single points in four functionals and with spin–orbit coupling, in PySCF, 2 runs (10 to 11 atoms): 486 to 1,210 s each on 8 vCPUs (AMD EPYC, Intel Xeon).", "ωB97X-D3(BJ) relaxations of an anion, with its vibrations, and its single points in four functionals and with spin–orbit coupling, in PySCF, 2 runs (10 to 11 atoms): 926 to 1,411 s each on 8 vCPUs (AMD EPYC).", "ωB97X-D3(BJ) relaxations of a neutral species, with its vibrations, and its single points in four functionals and with spin–orbit coupling, and its ions at that structure, its Hartree–Fock orbitals and its dipole in small fields, in PySCF, 3 runs (1 to 7 atoms): 20 to 545 s each on 4 vCPUs (AMD EPYC).", "ωB97X-D3(BJ) relaxations of a cation, with its vibrations, and its single points in four functionals and with spin–orbit coupling, in PySCF, 3 runs (1 to 7 atoms): 14 to 374 s each on 4 vCPUs (AMD EPYC).", "ωB97X-D3(BJ) relaxations of an anion, with its vibrations, and its single points in four functionals and with spin–orbit coupling, in PySCF, 3 runs (1 to 7 atoms): 13 to 726 s each on 4 vCPUs (AMD EPYC, Intel Xeon).", "CCSD(T) in a quadruple-zeta basis, in PySCF, 6 runs (1 to 7 atoms): 6 to 39 s each on 4 vCPUs (AMD EPYC)."]}